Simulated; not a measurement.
{"formula": "Ru4Ga3Sn", "space_group": "P4/mmm", "property": "electric field gradients and quadrupole couplings", "method": {"name": "r²SCAN", "program": "dft", "known_error": "In our tests on 74 crystals, 83 quadrupole couplings of various elements lay typically 10% from the measured ones, and within 25% four times in five, though small ones can be far off."}, "notes": ["The gradients are for atoms at rest. Vzz is the tensor's principal value of largest size. A coupling is the size of eQVzz/h, for the isotope's tabulated quadrupole moment Q (Stone, IAEA, INDC(NDS)-0833, 2021). A site's number counts its element's sites in the structure's order.", "Spin–orbit coupling is left out, which can move the gradients at and beside Sn. In our tests it moved some heavy elements' by next to nothing, and Bi's in Bi₂Se₃ by over half."], "caution": "Some of these results are doubtful; see the notes after them.", "structure": {"cell": {"a": 4.317, "c": 6.107}, "sites": [["Ru", "4i", 0, 0.5, 0.2423], ["Ga", "1a", 0, 0, 0], ["Ga", "1b", 0, 0, 0.5], ["Ga", "1c", 0.5, 0.5, 0], ["Sn", "1d", 0.5, 0.5, 0.5]], "relaxed_in": "r²SCAN", "starting_structure": "a calculated one from the Alexandria database"}, "values": {"sites": {"Ru": {"Vzz_1e21_V_per_m2": -0.41, "asymmetry": 0.01, "isotope": "101Ru", "quadrupole_coupling_size_MHz": 4.59, "highest_NQR_line_MHz": 1.38}, "Ga1": {"Vzz_1e21_V_per_m2": -0.07, "asymmetry": 0.0, "Vzz_axis": "along c", "isotope": "69Ga", "quadrupole_coupling_size_MHz": 0.3, "highest_NQR_line_MHz": 0.15}, "Ga2": {"Vzz_1e21_V_per_m2": -0.6, "asymmetry": 0.0, "Vzz_axis": "along c", "isotope": "69Ga", "quadrupole_coupling_size_MHz": 2.46, "highest_NQR_line_MHz": 1.23}, "Ga3": {"Vzz_1e21_V_per_m2": 0.61, "asymmetry": 0.0, "Vzz_axis": "along c", "isotope": "69Ga", "quadrupole_coupling_size_MHz": 2.53, "highest_NQR_line_MHz": 1.26}, "Sn": {"Vzz_1e21_V_per_m2": 0.27, "asymmetry": 0.0}}}, "ground_state": {"method": "r²SCAN", "program": "dft", "energy_above_hull_meV_per_atom": 25, "magnetic_order": "none"}, "notes_on_the_results": {"notes": ["At Ga1, a coarser mesh of k-points changes the gradient by 41%.", "By Löwdin's projections, Ga1's p orbital along the axis of Vzz holds 0.73 electrons, and the two across it 0.72 each on average; Ga2's p orbital along the axis of Vzz holds 0.73 electrons, and the two across it 0.72 each on average; Ga3's p orbital along the axis of Vzz holds 0.72 electrons, and the two across it 0.73 each on average. These counts move charge from anions to cations, so they compare only between sites with like neighbours, and to about 0.03 electron. In our tests an imbalance of under 0.2 electron followed the gradient poorly.", "At Ru and Sn, a coarser mesh of k-points may change the gradient by up to a quarter, or by 0.04 × 10²¹ V/m² where it is small."]}, "run_times": {"this_property": ["r²SCAN single point with electric field gradients (8 atoms, 3,528 k-points): 16 s on 16 vCPUs (AMD EPYC).", "r²SCAN single point with electric field gradients (8 atoms, 1,694 k-points): 25 s on 4 vCPUs (AMD EPYC).", "r²SCAN single point (8 atoms, 768 k-points): 18 s on 4 vCPUs (AMD EPYC).", "Together these used 7.1 vCPU-minutes."]}}